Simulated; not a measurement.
{"formula": "C8H19AlCl2N2", "space_group": "P2_1", "property": "band gap under pressure", "method": {"name": "r²SCAN+rVV10, from cells of slightly less and more volume with the shape and atoms relaxed, at 0 K", "program": "dft", "known_error": "In our tests of r²SCAN on nine mostly stiff crystals without moments, the gap's dE/d ln V was on average 1.0 eV from the measured one and its dE/dP 7 meV per GPa, though a soft crystal's error per GPa can be many times that."}, "notes": ["Its molecules, chains or layers are only weakly bound to one another, so the modulus, and any slope per GPa, is rough.", "The remaining notes are on the crystal's structure and ground state.", "In a crystal of molecules, the gap in r²SCAN+rVV10 was typically 35 to 45% narrower than by G₀W₀ in our tests."], "values": {"gap_slope_with_pressure_meV_per_GPa": 232, "gap_slope_with_log_volume_eV": -2.09, "least_direct_gap_slope_with_log_volume_eV": -2.15, "hydrostatic_bulk_modulus_GPa": 9.0}, "structure": {"cell": {"a": 7.052, "b": 9.007, "c": 9.906, "beta": 108.39}, "sites": [["N", "2a", 0.0734, 0, 0.275], ["N", "2a", 0.2115, 0.3309, 0.9061], ["H", "2a", 0.0824, 0.2409, 0.4613], ["H", "2a", 0.0966, 0.9803, 0.5593], ["H", "2a", 0.15, 0.6626, 0.736], ["H", "2a", 0.1808, 0.4967, 0.6509], ["H", "2a", 0.192, 0.2819, 0.328], ["H", "2a", 0.2134, 0.2547, 0.7044], ["H", "2a", 0.2381, 0.5549, 0.9653], ["H", "2a", 0.2417, 0.1145, 0.8345], ["H", "2a", 0.2481, 0.1802, 0.0747], ["H", "2a", 0.2594, 0.3705, 0.1238], ["H", "2a", 0.2565, 0.8469, 0.5193], ["H", "2a", 0.3447, 0.2589, 0.5068], ["H", "2a", 0.359, 1.0029, 0.6266], ["H", "2a", 0.4236, 0.4923, 0.8914], ["H", "2a", 0.4455, 0.2361, 0.8434], ["H", "2a", 0.4654, 0.2877, 0.084], ["H", "2a", 0.4407, 0.0992, 0.2845], ["H", "2a", 0.4466, 0.9124, 0.3425], ["H", "2a", 0.4427, 0.5532, 0.5344], ["Al", "2a", 0.0825, 0.8439, 0.1642], ["C", "2a", 0.1305, 0.5418, 0.7374], ["C", "2a", 0.2111, 0.2185, 0.4254], ["C", "2a", 0.2361, 0.9654, 0.5346], ["C", "2a", 0.2329, 0.0526, 0.4003], ["C", "2a", 0.2648, 0.4875, 0.8814], ["C", "2a", 0.2831, 0.2272, 0.8161], ["C", "2a", 0.3026, 0.2896, 0.0574], ["C", "2a", 0.431, 0.0282, 0.3713], ["Cl", "2a", 0.1802, 0.8734, 0.9808], ["Cl", "2a", 0.2077, 0.6371, 0.2604]], "relaxed_in": "r²SCAN+rVV10", "starting_structure": "a measured one from the Crystallography Open Database"}, "ground_state": {"method": "r²SCAN+rVV10", "program": "dft", "energy_above_hull_meV_per_atom": 115, "band_gap_eV": 4.45, "magnetic_order": "none"}, "notes_on_the_results": {"notes": ["With 2% less and more volume (steps of 0.02 in ln V), and the shape and atoms relaxed, the pressure changes by +0.20 and −0.16 GPa, which is a bulk modulus of 9.0 GPa. Each 1% of volume changes a by 0.26%, b by 0.36% and c by 0.31%, and the angles too.", "The r²SCAN+rVV10 gap changes by +42 meV when squeezed and by −42 meV when stretched, so dE/d ln V is −2.09 eV and dE/dP is 231.9 meV per GPa.", "The least direct gap changes by +43 meV when squeezed and by −43 meV when stretched, so its dE/d ln V is −2.15 eV and its dE/dP is 237.7 meV per GPa."]}, "run_times": {"this_property": ["r²SCAN+rVV10 relaxation in a fixed cell, 9 runs (64 atoms, 72 k-points): from 28 s (4 steps) to 2.6 min (6 steps) on 16 vCPUs, summing to 13 min.", "r²SCAN+rVV10 single point with band energies, 3 runs (64 atoms, 20 k-points, bands at 47 k-points): 44 to 48 s each on 16 vCPUs (Intel Xeon), summing to 2.3 min.", "Together these used 4.1 vCPU-hours."]}}